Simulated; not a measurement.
{"formula": "FeNiZn2", "space_group": "P4/mmm", "property": "magnetocrystalline anisotropy and orbital moments", "method": {"name": "r²SCAN with spin–orbit coupling, in the projected form, by second variation, summed by tetrahedra", "program": "dft", "known_error": "On 20 ferromagnetic metals in our tests, given their measured structures and orders, it had the measured easy direction for 16 and the anisotropy constant within a factor of two for 10, but another order can reverse its sign. r²SCAN has no unique form for spins that can tilt. On 60 random magnets with small cells, in the DFT code but with smearing, older PAW data and coarser k-meshes, the spin–orbit part in its multicollinear form, which we trust less, differed from the projected form's by a median of 21%, and had the other sign for 6. In the projected form, second variation came within 10% of self-consistent runs for 56 of the 58 of those that had both."}, "notes": ["The anisotropy field is 2K/M, the magnetic hardness is √(K/μ₀M²), and the bound on the energy product is for a coercivity as large as that field.", "The anisotropy is for 0 K, and includes the dipolar energy. We haven't tested the orbital moments against measurements.", "The remaining notes are on the crystal's structure and ground state.", "r²SCAN puts the magnetic metals Cr, Fe and Co too low in energy beside many of their compounds, so one that has been made can seem unstable, most of all where that element is among its competing phases.", "r²SCAN can give a metal moments that are too large, or that the real one lacks, and can choose the wrong order."], "caution": "The crystal's structure or ground state is in some doubt; see the notes after the results.", "values": {"anisotropy_constant_MJ_per_m3": 0.67, "anisotropy_energy_meV_per_magnetic_atom": 0.2, "easy_axis": "c", "direction_is_clear_of_the_k_point_error": true, "anisotropy_field_T": 2.8, "magnetic_hardness_parameter": 1.51, "bound_on_the_energy_product_kJ_per_m3": 73, "spin_magnetisation_T": 0.61, "orbital_moments_μB": {"spins along c": {"Fe": 0.06, "Ni": -0.002}, "spins along a": {"Fe": 0.067, "Ni": 0.005}}}, "structure": {"cell": {"a": 2.613, "c": 7.096}, "sites": [["Fe", "1a", 0, 0, 0], ["Ni", "1b", 0, 0, 0.5], ["Zn", "2h", 0.5, 0.5, 0.264]], "relaxed_in": "r²SCAN", "starting_structure": "a calculated one from the Alexandria database"}, "ground_state": {"method": "r²SCAN", "program": "dft", "energy_above_hull_meV_per_atom": 57, "magnetic_order": "ferromagnetic", "kind_of_order_is_decided_in_this_method": false}, "notes_on_the_results": {"notes": ["Spin–orbit coupling is added to the collinear state by second variation. In r²SCAN the spin moments within atomic spheres are Fe 2.81, Ni −0.11, Zn −0.03 μB.", "The easy axis is c. Spins at right angles to it, along a, cost 0.202 meV per magnetic atom more, so K = 0.67 MJ/m³, to within about 0.02 from the k-points and how they are summed.", "In meV per magnetic atom, the energy along a less that along c is made of +0.300 from spin–orbit coupling in second variation with smearing, +0.003 from removing the smearing and −0.101 from the dipolar fields between the atoms (without a sample's shape). Half the change in each element's spin–orbit energy is Fe +0.124, Ni +0.112, Zn +0.060. That splits what two elements cause together equally between them, and would add up to the first part if second order were exact.", "Orbital moments are means over a site's atoms, projected on orthogonalised (Löwdin) atomic orbitals, in second variation, and positive where parallel to the atom's spin.", "The dipolar part is summed over the spin density of the run without spin–orbit coupling. It leaves out each atom's field on itself, taking an atom to be all the points that lie nearest to it. With touching spheres as the atoms, it would be −0.099 meV per magnetic atom, in place of −0.101.", "In its projected form, r²SCAN sees the spin density only along the direction that is being tested, so a tilt of the spins away from that direction has no exchange field.", "The finest k-mesh has 8,000 points. The directions' energies are summed on it by tetrahedra, which have no smearing but converge more slowly with the k-mesh. The density, the spin and orbital moments and the elements' shares have a Gaussian smearing of 0.1 eV. The PAW data and the cutoff, of 561 eV, are the defaults of the DFT code.", "The remaining notes are on the crystal's structure and ground state.", "The magnetic order is undecided, since the lowest states are too close to rank with confidence."]}, "run_times": {"this_property": ["r²SCAN single point (4 atoms, 1,000 k-points, spin-polarised): 22 s on 4 vCPUs (Intel Xeon).", "NumPy and SciPy, dipolar sum over the spin density: 2 s on 4 vCPUs (Intel Xeon).", "r²SCAN single point with force-theorem magnetic anisotropy, continued from the converged state (4 atoms, 1,000 k-points, 8,000-point k-mesh for the non-self-consistent bands, spin-polarised): 2.5 min on 4 vCPUs (Intel Xeon).", "Together these used 12 vCPU-minutes."]}}